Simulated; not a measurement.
{"formula": "Mn5Co6Al", "space_group": "Cmmm", "property": "relaxed structure and formation energy", "method": {"name": "r²SCAN", "program": "dft", "known_error": "On magnetic metals in our tests, it missed measured formation enthalpies by 0.08 eV per atom and volumes by 2% on average. Its competing phases and elements may have used one too. Put on one zero, their energies agreed within 0.13 meV per atom in nine of ten, but about one magnetic run in fifty ended in another state."}, "notes": ["A learned potential took the relaxation's first steps, and DFT finished it. No distortion of lower symmetry was looked for, except any that an order of spins or orbitals brings, so the crystal may be unstable against one.", "The hull is built from a list of measured and predicted phases of these elements, in the same method. Most of those were relaxed by a learned potential and then loosely by DFT, which in a few left the potential's cell as it was.", "In our tests the cohesive energies of 22 transition metals missed by 0.4 eV per atom on average, and a compound carries its elements' errors in proportion.", "The states at the Fermi level are averaged over about 0.1 eV.", "A label such as Mn1 counts that element's sites, in the structure's order.", "The formation energy is relative to antiferromagnetic δ-Mn (lower in r²SCAN than its usual form), ferromagnetic fcc Co (lower in r²SCAN than its usual form) and fcc Al.", "Our list of phases has no other structure of this formula, so none was compared.", "r²SCAN puts the magnetic metals Cr, Fe and Co too low in energy beside many of their compounds, so one that has been made can seem unstable, most of all where that element is among its competing phases. In our tests, the formation energies of CoSb, Co₂P, Zr₂Co, HfCo₂, FeGe, FeSi and Cr₃Si lay about 0.1 to 0.2 eV per atom above measured ones, but those of Pt's alloys with Cr or Fe (CrPt₃, FePt, FePt₃ and Fe₃Pt) lay about as far below.", "r²SCAN can give a metal moments that are too large, or that the real one lacks, and can choose the wrong order."], "values": {"formation_energy_eV_per_atom": -0.197, "energy_above_hull_meV_per_atom": 50, "cohesive_energy_eV_per_atom": 4.2, "band_gap_eV": 0.0, "states_at_fermi_level_per_eV_per_atom": 0.58, "unenhanced_sommerfeld_coefficient_mJ_per_K2_per_mol_of_atoms": 1.36, "density_g_per_cm3": 7.95, "volume_Å3_per_atom": 11.41, "magnetic_order": "ferromagnetic", "kind_of_order_is_decided_in_this_method": true, "net_moment_μB_per_formula_unit": 20.02, "dimensions_of_bonding": 3, "is_polar": false, "nearest_neighbours_Å": {"Mn–Co": 2.44, "Co–Al": 2.48}, "neighbours": {"Mn1": "8 Co (4 at 2.44 and 4 at 2.47 Å), 4 Mn at 2.83 Å and 2 Al at 2.84 Å", "Mn2": "8 Co (4 at 2.44 and 4 at 2.45 Å) and 6 Mn (2 at 2.83 and 4 at 2.84 Å)", "Mn3": "8 Co (6 at 2.46 and 2 at 2.47 Å), 2 Al at 2.82 Å and 4 Mn (2 at 2.84 and 2 at 2.87 Å)", "Co1": "6 Mn (4 at 2.44 and 2 at 2.46 Å), 2 Al at 2.48 Å and 6 Co (1 at 2.77, 4 at 2.85 and 1 at 2.91 Å)", "Co2": "7 Mn at 2.44 to 2.47 Å, 1 Al at 2.48 Å and 6 Co at 2.81 to 2.86 Å", "Al": "8 Co at 2.48 Å and 6 Mn (4 at 2.82 and 2 at 2.84 Å)"}, "lowest_mixture_of_other_formulas": [{"formula": "MnCo2", "space_group": "Cmmm", "share_of_atoms": 0.417, "formation_energy_eV_per_atom": -0.151, "structure_is_from": "our own calculations"}, {"formula": "Mn2Co", "space_group": "I4/mmm", "share_of_atoms": 0.417, "formation_energy_eV_per_atom": -0.227, "structure_is_from": "our own calculations"}, {"formula": "CoAl", "space_group": "Pm-3m", "share_of_atoms": 0.167, "formation_energy_eV_per_atom": -0.537, "structure_is_from": "the Materials Project"}], "energy_above_that_mixture_meV_per_atom": 50}, "structure": {"cell": {"a": 4.005, "b": 12.028, "c": 5.683}, "sites": [["Mn", "2a", 0, 0, 0], ["Mn", "4i", 0, 0.3335, 0], ["Mn", "4j", 0, 0.3354, 0.5], ["Co", "4l", 0, 0.5, 0.244], ["Co", "8n", 0, 0.1682, 0.2484], ["Al", "2d", 0, 0, 0.5]], "relaxed_in": "r²SCAN", "before_relaxation": {"source": "a calculated one from the Alexandria database", "space_group": "Cmmm", "cell": {"a": 4.031, "b": 12.104, "c": 5.7}, "sites": [["Mn", "2a", 0, 0, 0], ["Mn", "4i", 0, 0.3335, 0], ["Mn", "4j", 0, 0.3356, 0.5], ["Co", "4l", 0, 0.5, 0.2433], ["Co", "8n", 0, 0.1686, 0.248], ["Al", "2d", 0, 0, 0.5]]}}, "notes_on_the_results": {"notes": ["The relaxed crystal is itself among the listed phases, one from Alexandria."]}, "run_times": {"relaxation_and_ground_state": ["The learned potential PET-OMat, first guess at the structure, which DFT may not use (12 atoms): 9 s on 4 vCPUs (Intel Xeon).", "r²SCAN single point, 2 runs (12 atoms): 13 s (72 k-points, spin-polarised) and 14 s (320 k-points, light settings) on 4 vCPUs (AMD EPYC).", "r²SCAN single point, 26 runs (spin-polarised): from 8 s (12 atoms, 320 k-points, light settings) to 39 s (48 atoms, 96 k-points, light settings) on 16 vCPUs (AMD EPYC), summing to 6.1 min.", "r²SCAN relaxation, 5 runs (spin-polarised): from 17 s (12 atoms, 320 k-points, 5 steps) to 83 s (48 atoms, 105 k-points, 8 steps) on 16 vCPUs (AMD EPYC), summing to 3.8 min.", "r²SCAN single point, 8 runs (spin-polarised, light settings): from 33 s to 4.5 min (both of those: 12 atoms, 320 k-points) on 16 vCPUs, summing to 16 min.", "r²SCAN single point, 5 runs (24 atoms, 160 k-points, spin-polarised, light settings): 3.0 to 4.3 min each on 32 vCPUs, summing to 19 min.", "r²SCAN single point, with its SCF unconverged, 4 runs (24 atoms, 160 k-points, spin-polarised, light settings): 3.5 to 4.5 min each on 16 vCPUs (AMD EPYC), summing to 16 min.", "r²SCAN relaxation, with its SCF unconverged (24 atoms, 140 k-points, spin-polarised): 2.9 min on 16 vCPUs (Intel Xeon).", "r²SCAN relaxation (24 atoms, 140 k-points, spin-polarised, 9 steps): 19 min on 16 vCPUs (AMD EPYC).", "r²SCAN single point with band energies, 2 runs (12 atoms, 576 k-points, spin-polarised): 18 s (bands at 12 k-points) and 58 s (bands at 261 k-points) on 16 vCPUs.", "Together these used 27 vCPU-hours."]}}